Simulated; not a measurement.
{"material": "amorphous Hf₅₈La₂₃Si₁₄Al₅ oxide", "nominal_atomic_percent": {"Al": 1.75, "Hf": 20.28, "La": 8.04, "O": 65.03, "Si": 4.9}, "how_its_cells_were_made": "The learned potential PET-MAD-S 1.6 cooled 6 melts of about 102 atoms (starting temperature 4200 to 4500 K) at 91 to 99 K/ps, with its pressure corrected to DFT's, to 45% of their starting temperature, and then to 300 K in a few ps. VASP, in r²SCAN+rVV10 without spin, then relaxed each glass's atoms and volume at 0 K. Springs kept the hot anions from pairing. So fast a quench leaves more disorder than a real glass has, and the composition may really crystallise or unmix.", "cell": "Number 3 of 6. One cell's values scatter about the glass's.", "atoms_in_the_cell": {"Al": 2, "Hf": 21, "La": 8, "O": 67, "Si": 5}, "structure": {"method": "A learned potential's quench, last relaxed in r²SCAN+rVV10 by our DFT code.", "cubic_cell_side_angstrom": 11.072, "positions_angstrom": {"Al": [[3.67, 3.42, 5.54], [9.34, 2.51, 5.11]], "Hf": [[9.99, 6.63, 10.87], [9.85, 9.78, 0.47], [10.7, 0.07, 3.39], [2.12, 0.63, 5.49], [7.88, 5.3, 6.37], [10.5, 3.71, 8.17], [3.12, 8.57, 6.71], [2.12, 1.88, 8.52], [1.38, 8.99, 9.53], [0.21, 1.37, 10.96], [4.77, 5.8, 8.91], [1.75, 5.7, 9.13], [2.05, 7.4, 1.09], [10.49, 7.33, 7.22], [0.46, 5.01, 5.3], [0.86, 4.49, 1.81], [6.24, 3.87, 3.77], [4.38, 8.97, 10.48], [5.57, 7.9, 4.52], [4.96, 11.06, 7.8], [7.8, 4.77, 9.44]], "La": [[6.71, 10.94, 2.23], [5.99, 6.36, 1.21], [8.93, 7.22, 3.47], [10.33, 10.95, 7.43], [4.53, 2.58, 10.86], [3.32, 10.15, 2.41], [7.17, 8.39, 8.08], [8.76, 3.4, 1.82]], "O": [[8.5, 3.81, 7.72], [1.96, 9.5, 5.2], [5.24, 9.72, 3.79], [4.94, 5.98, 3.6], [9.61, 1.77, 3.51], [3.75, 10.66, 6.27], [0.05, 0.62, 5.38], [8.14, 0.9, 8.7], [10.64, 3.33, 6.07], [3.51, 2.16, 4.28], [8.75, 6.44, 8.01], [8.83, 8.4, 10.57], [9.04, 0.67, 0.07], [2.65, 2.47, 6.58], [0.18, 0.08, 1.41], [10.03, 4.89, 9.72], [2.33, 5.92, 2.65], [2.62, 7.39, 10.13], [4.16, 1.24, 1.86], [1.57, 8.43, 2.84], [3.45, 7.43, 4.79], [2.51, 9.55, 0.19], [0.48, 5.46, 7.35], [4.02, 1.38, 8.9], [2.67, 4.84, 4.95], [8.25, 3.01, 10.4], [2.08, 1.65, 10.56], [4.01, 7.66, 1.27], [1.15, 5.7, 0.18], [5.73, 9.89, 9.23], [9.31, 8.9, 7.18], [10.16, 5.95, 1.72], [4.68, 3.7, 2.39], [5.24, 9.95, 0.87], [9.03, 9.98, 2.3], [7.4, 5.09, 2.68], [10.98, 4.32, 3.56], [6.01, 1.76, 7.34], [8.08, 3.8, 4.95], [3.28, 9.44, 8.63], [6.89, 7.86, 2.84], [6.88, 10.55, 6.93], [6.93, 2.24, 2.87], [10.86, 1.87, 8.94], [3.43, 4.7, 9.84], [5.28, 3.99, 5.53], [3.18, 6.51, 7.77], [1.42, 3.74, 8.73], [10.87, 3.07, 0.84], [0.14, 7.24, 9.21], [2.24, 3.09, 2.04], [8.06, 5.94, 11.05], [0.21, 8.27, 0.47], [5.49, 7.31, 9.94], [1.66, 0.39, 3.51], [8.61, 1.33, 6.2], [6.44, 5.54, 7.86], [0.8, 7.1, 5.13], [6.47, 1.22, 10.93], [1.51, 0.31, 7.51], [7.2, 6.94, 5.36], [11.06, 10.44, 9.88], [1.07, 8.64, 7.48], [5.93, 4.53, 10.25], [9.69, 6.03, 5.59], [5.15, 8.34, 6.58], [10.57, 9.17, 4.23]], "Si": [[7.9, 1.42, 10.24], [3.59, 2.51, 2.68], [0.98, 8.52, 4.34], [7.4, 1.0, 7.2], [3.33, 6.02, 3.96]]}}, "density": {"method": "The volume that VASP's r²SCAN+rVV10 gave after the learned potential's quench.", "known_error": "It was 4% from the measured density (root mean square) in 45 oxide glasses and dense films.", "g_per_cm3": 7.49}, "thermal_conductivity": {"method": "Calculated by the harmonic theory of Allen and Feldman, in r²SCAN+rVV10 without spin, by our plane-wave PAW DFT code. That relaxed the cell's atoms again at its volume, to 0.003 eV/Å, and found its force constants by perturbation theory, at 500 eV and Γ. They were interpolated to 4×4×4 wavevectors, with the long-ranged forces of the Born charges. A mode's diffusivity sums its couplings to the others by the heat flux, and we gave that sum's delta function a Gaussian's standard deviation of 1.1 meV, which is four spacings of the lower half of the modes. The modes have Bose–Einstein statistics, and the structure is frozen at every temperature. Anharmonicity, the long free paths of sound waves, any electrons' heat and a film's interfaces are left out.", "known_error": "It usually reads low, and it failed its check on films. For about 55 bulk oxide glasses at room temperature, it gave a median 0.8 of the measured value, and 0.65 to 1.1 for eight in ten. About a quarter of those were measured as diffusivities, which we multiplied by our own heat capacities. For 19 oxide and nitride films the median was 0.8 too, but that range was 0.5 to 1.6, and it predicted the changes between one laboratory's films no better than assuming none. In–Zn and In–Ga–Zn oxides read 0.45 to 0.75, and no oxide of Hf or Zr could be checked. Other temperatures are nearly unchecked, and the cold values can be much lower still, as Si₃N₄'s was at 100 K.", "at_300_k_w_per_m_k": 0.737, "along_x_y_and_z_at_300_k_w_per_m_k": [0.773, 0.676, 0.761], "by_temperature_w_per_m_k": {"100 K": 0.375, "150 K": 0.51, "200 K": 0.611, "250 K": 0.684, "300 K": 0.737, "400 K": 0.803, "500 K": 0.839, "600 K": 0.861}}, "dielectric_response": {"method": "Perturbation theory in r²SCAN+rVV10 by our DFT code, on a shifted 2×2×2 mesh, with the ions' part from the harmonic modes at Γ. One soft mode can dominate that part in a cell.", "known_error": "These weren't themselves checked against measurements. In 356 oxide cells both constants were a median 2% above those of a method in VASP, whose static constant erred by about 25% against measured oxides. That one was 1.6 to 1.8 times too high for five of nine films with much La or Zr, and only 0.4 to 0.6 of the four highest measured constants, those of Nb₂O₅, SrTa₂O₆, LaLuO₃ and a bismuth borate.", "electronic_dielectric_constant": 3.95, "static_dielectric_constant": 18.2, "mean_born_charges_e": {"Al": 3.04, "Hf": 4.76, "La": 4.24, "O": -2.34, "Si": 3.43}}, "run_times": ["r²SCAN+rVV10 relaxation, perturbation theory with a field and Allen–Feldman sums in our DFT code (103 atoms): 948 s on 16 vCPUs (AMD EPYC)."]}